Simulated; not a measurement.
{"material": "amorphous SiO₂/largely crystalline HfO₂ with an oxide layer of 75% Ti and 25% Mg", "family": "dipole layers between amorphous silica and largely crystalline hafnia", "design": {"dopant": "Mg", "codopant": "Ti", "share": 75}, "added_cations_1e14_per_cm2": {"Mg": 1.81, "Ti": 5.44}, "method": "Learned potentials made this structure. NEP89 quenched the two films, and PET-MAD relaxed them, and then, with every mass set to 25 u, melted the middle of the stack at 5000 K, held it at 3200 K for 4.5 ps, cooled it to 1400 K in 9 ps and then to 100 K, and relaxed it. r²SCAN at 500 eV (PAW, Γ point, dipole correction) then relaxed it for up to 12 steps, towards 0.12 eV/Å. Atoms tagged 0 stayed where the potentials put them, and those tagged 2 moved as one body. The undoped stacks' and crystalline oxides' values were calculated beforehand in the DFT code, with the same PAW files. A threshold shift is the vacuum step of a blank, which is the same stack with a layer of HfO₂, less this stack's.", "check_against_measurements": "This method missed its check: for six elements, differences between mean shifts were 0.32 V off, where 0.25 was allowed and predicting no change gives 0.44. That supports a large change's direction, and not its size. The other quantities are unchecked. Measured with Ti alone, in other stacks: about +0.25 V for 1 nm of its oxide (Maeng et al., Applied Physics Letters 96, 082905, 2010).", "limits": "There is no silicon channel, gate metal or fixed charge, and the layer was put at the interface by hand. The potentials have no explicit long-range electrostatics. PET-MAD's energies favour large dipoles more than r²SCAN's do, so it probably exaggerates differences between layers. The slab's free faces can set its gap. The melt's height is fixed by an assumed volume for each oxide, which the added thickness mostly repeats.", "note": "This is one small glass. Its step scatters from glass to glass by 0.6 to 1.2 V, depending on the layer, so only the mean of many is a prediction. A state's shares are as the DFT code divides it among the atoms, and another division would give other shares.", "zero_of_the_shifts": "The blank only adds HfO₂ to HfO₂, which should shift nothing, yet its vacuum step lies 0.26 ± 0.05 V from that of the stack with no layer, for an unknown cause. So the zero of these shifts is unsure by about that much, and those from the blank were mostly more negative than the measured ones. This layer's mean shift is negative from the blank and positive from the stack with no layer, so the calculation doesn't show which way it moves a threshold.", "threshold_shift_of_all_cells_V": {"mean": -0.209, "standard_error": 0.064, "cells": 125, "mean_from_the_stack_with_no_layer": 0.057}, "r2SCAN": {"vacuum_step_hafnia_less_silica_eV": -1.918, "slab_gap_eV": 2.45, "highest_filled_state_shares": {"Si": 0.04, "O": 0.94, "Hf": 0.0, "Ti": 0.01, "Mg": 0.01}, "lowest_empty_state_shares": {"Si": 0.0, "O": 0.17, "Hf": 0.0, "Ti": 0.83, "Mg": 0.0}, "threshold_shift_V": -0.387, "largest_force_left_eV_per_angstrom": 0.076, "dopants": {"Mg": {"effective_coordination_number": 3.93, "oxygen_bond_angstrom": 2.02, "share_of_its_oxygens_on_Si": 0.44, "share_of_its_oxygens_on_Hf": 0.67}, "Ti": {"effective_coordination_number": 4.06, "oxygen_bond_angstrom": 1.856, "share_of_its_oxygens_on_Si": 0.44, "share_of_its_oxygens_on_Hf": 0.28}}, "Si_O_Si_bridges": 42, "oxygens_on_one_Si": 12, "O_O_bonds": 0}, "structure_from_the_learned_potentials": {"cell_angstrom": [10.5, 10.5, 29.0], "elements": "Si O Si Si Si O O Si O O Si O O O O O Si O Si O O O O Si O Si Si O O O O Si O O O Si Si Si O O O Si Si Si Si O Si O O O O O O Si O O Si O O O O O O O O O Si O O Si O O Hf Hf O O O O Hf O Hf O O O O O O O Hf O O O O Hf Hf O O O Hf Hf O O Hf Hf O O O Hf O O O O O O O Hf Hf O Hf O O O O O O O O Hf O Hf O Hf Hf O O Hf O Hf O Hf O Hf Hf O O O O O Ti Ti Ti Ti O O Mg O O Ti Ti O O O O Mg O O", "tags": "0001010000011000011101010110001101000011101101101010110000110100111010112122212111221112112122221221222122112211222122111122111212112112212211111111111111111111111111", "positions_angstrom": [[4.517, 4.554, 6.341], [3.075, 4.313, 7.035], [4.161, 9.939, 6.358], [6.877, 9.968, 12.459], [8.043, 7.101, 6.424], [4.125, 0.735, 10.42], [4.951, 3.144, 5.685], [3.866, 0.668, 8.839], [1.1, 3.578, 8.701], [8.564, 9.489, 8.79], [5.426, 1.963, 6.702], [10.152, 0.572, 10.936], [10.102, 2.978, 12.71], [9.339, 2.092, 8.43], [1.422, 2.11, 6.594], [8.844, 5.83, 5.828], [1.598, 0.598, 7.175], [2.889, 9.701, 16.144], [3.976, 10.397, 11.796], [7.71, 10.26, 11.124], [9.036, 8.365, 6.486], [3.842, 4.256, 11.389], [6.899, 2.22, 7.267], [2.304, 8.212, 15.591], [2.257, 0.732, 8.653], [4.736, 5.669, 11.218], [9.081, 9.816, 10.413], [7.51, 6.721, 7.922], [4.508, 1.939, 8.056], [8.569, 0.456, 6.533], [9.462, 5.791, 12.101], [10.065, 7.397, 12.238], [5.689, 4.797, 7.448], [1.915, 5.131, 18.09], [2.621, 10.382, 6.139], [6.006, 6.187, 8.22], [9.541, 4.578, 6.543], [8.461, 1.982, 7.048], [3.758, 6.835, 11.808], [5.397, 5.972, 9.744], [9.522, 8.378, 11.024], [9.264, 9.726, 7.322], [2.449, 3.69, 12.072], [2.285, 3.376, 15.248], [1.624, 3.633, 7.148], [1.823, 2.182, 11.694], [0.331, 1.54, 12.124], [5.227, 0.574, 5.887], [6.081, 5.642, 12.148], [0.638, 4.596, 6.284], [1.265, 4.686, 11.586], [5.017, 7.252, 7.5], [8.95, 2.133, 15.144], [2.58, 7.819, 12.368], [9.304, 4.631, 8.177], [4.519, 5.859, 5.35], [5.155, 7.275, 5.873], [0.322, 10.137, 7.367], [7.215, 8.594, 13.273], [2.812, 9.284, 11.701], [6.736, 7.377, 5.489], [7.55, 8.524, 16.062], [4.384, 8.617, 5.452], [4.37, 9.854, 7.998], [7.072, 0.746, 13.459], [9.507, 3.71, 10.519], [10.198, 4.37, 11.812], [8.979, 3.137, 6.026], [1.152, 7.29, 11.898], [10.008, 3.449, 9.062], [2.533, 3.855, 13.704], [8.661, 5.41, 14.709], [3.696, 2.836, 22.13], [1.934, 6.601, 19.515], [8.939, 1.426, 21.644], [3.698, 1.464, 23.604], [1.948, 3.954, 21.827], [5.046, 9.453, 14.873], [0.197, 2.84, 22.125], [8.977, 2.638, 18.1], [5.398, 1.055, 19.483], [1.946, 2.547, 18.086], [5.444, 1.426, 21.643], [3.693, 6.724, 23.575], [5.346, 1.588, 15.389], [0.106, 5.283, 19.765], [8.809, 10.251, 17.977], [1.951, 9.211, 21.816], [5.474, 6.382, 19.488], [3.683, 2.541, 20.027], [7.196, 4.285, 23.648], [0.199, 2.561, 20.026], [3.692, 4.282, 23.65], [0.199, 8.094, 22.096], [5.444, 5.432, 23.213], [8.944, 3.951, 21.833], [9.11, 7.695, 17.84], [3.702, 9.52, 23.634], [8.949, 0.17, 23.221], [0.105, 9.137, 17.855], [5.444, 3.952, 21.838], [0.198, 4.285, 23.642], [7.199, 8.091, 22.1], [3.626, 3.852, 18.356], [0.195, 6.724, 23.567], [5.442, 6.679, 21.621], [3.52, 0.027, 19.268], [9.021, 6.511, 19.492], [5.453, 9.209, 21.818], [1.948, 6.684, 21.617], [0.402, 0.687, 13.506], [5.527, 10.168, 17.864], [7.193, 1.466, 23.605], [0.2, 9.522, 23.634], [0.198, 1.465, 23.595], [8.921, 1.14, 19.485], [3.7, 8.092, 22.097], [7.193, 6.725, 23.576], [7.046, 3.663, 18.241], [3.846, 7.811, 19.87], [9.364, 4.99, 17.358], [5.354, 2.515, 18.113], [8.94, 6.681, 21.618], [7.203, 9.521, 23.639], [7.322, 5.279, 19.442], [3.719, 5.308, 19.787], [0.115, 7.821, 19.975], [1.948, 5.432, 23.206], [0.28, 0.183, 16.413], [7.193, 2.838, 22.131], [1.924, 8.304, 18.365], [7.216, 9.038, 18.192], [8.946, 5.432, 23.208], [2.576, 7.971, 14.001], [7.252, 7.804, 19.899], [5.451, 0.17, 23.222], [1.952, 1.428, 21.642], [0.304, 3.834, 18.38], [8.948, 9.209, 21.816], [1.951, 0.17, 23.22], [5.384, 9.657, 11.963], [1.953, 1.24, 19.603], [3.891, 8.861, 17.969], [5.559, 7.633, 17.897], [3.396, 4.109, 16.159], [0.745, 8.045, 16.06], [5.329, 5.015, 17.845], [6.694, 3.56, 13.677], [6.986, 5.31, 13.661], [0.277, 1.392, 15.206], [6.33, 8.251, 14.807], [9.035, 4.02, 15.825], [7.175, 2.516, 19.958], [3.766, 0.752, 13.169], [9.372, 7.444, 15.49], [0.646, 3.467, 15.749], [2.351, 1.738, 15.283], [7.0, 2.08, 14.697], [3.971, 0.505, 14.956], [3.387, 7.293, 16.411], [5.934, 6.324, 14.813], [0.35, 0.073, 19.354], [9.748, 7.87, 13.689], [4.562, 5.765, 16.149], [7.147, 0.014, 19.755], [7.265, 3.582, 16.205]]}, "structure_after_r2SCAN": {"cell_angstrom": [10.5, 10.5, 29.0], "elements": "Si O Si Si Si O O Si O O Si O O O O O Si O Si O O O O Si O Si Si O O O O Si O O O Si Si Si O O O Si Si Si Si O Si O O O O O O Si O O Si O O O O O O O O O Si O O Si O O Hf Hf O O O O Hf O Hf O O O O O O O Hf O O O O Hf Hf O O O Hf Hf O O Hf Hf O O O Hf O O O O O O O Hf Hf O Hf O O O O O O O O Hf O Hf O Hf Hf O O Hf O Hf O Hf O Hf Hf O O O O O Ti Ti Ti Ti O O Mg O O Ti Ti O O O O Mg O O", "tags": "0001010000011000011101010110001101000011101101101010110000110100111010112122212111221112112122221221222122112211222122111122111212112112212211111111111111111111111111", "positions_angstrom": [[4.517, 4.554, 6.341], [3.075, 4.313, 7.035], [4.161, 9.939, 6.358], [7.029, 9.61, 12.44], [8.043, 7.101, 6.424], [4.222, 0.643, 10.4], [4.951, 3.144, 5.685], [3.866, 0.668, 8.839], [1.1, 3.578, 8.701], [8.564, 9.489, 8.79], [5.426, 1.963, 6.702], [10.281, 0.439, 10.815], [10.283, 2.789, 12.643], [9.339, 2.092, 8.43], [1.422, 2.11, 6.594], [8.844, 5.83, 5.828], [1.598, 0.598, 7.175], [3.092, 9.352, 16.08], [4.15, 10.182, 11.695], [7.911, 10.044, 11.195], [9.036, 8.365, 6.486], [3.98, 4.034, 11.271], [6.899, 2.22, 7.267], [2.518, 7.891, 15.457], [2.257, 0.732, 8.653], [4.872, 5.442, 11.174], [9.218, 9.681, 10.36], [7.51, 6.721, 7.922], [4.508, 1.939, 8.056], [8.569, 0.456, 6.533], [9.66, 5.658, 12.053], [10.248, 7.261, 12.111], [5.689, 4.797, 7.448], [2.158, 4.7, 17.925], [2.621, 10.382, 6.139], [6.006, 6.187, 8.22], [9.541, 4.578, 6.543], [8.461, 1.982, 7.048], [3.935, 6.584, 11.845], [5.464, 5.928, 9.738], [9.729, 8.22, 10.865], [9.264, 9.726, 7.322], [2.602, 3.462, 11.965], [2.492, 3.011, 15.12], [1.624, 3.633, 7.148], [1.966, 1.981, 11.556], [0.488, 1.357, 12.011], [5.227, 0.574, 5.887], [6.247, 5.282, 12.043], [0.638, 4.596, 6.284], [1.426, 4.492, 11.541], [5.017, 7.252, 7.5], [9.18, 1.786, 15.036], [2.752, 7.624, 12.246], [9.304, 4.631, 8.177], [4.519, 5.859, 5.35], [5.155, 7.275, 5.873], [0.322, 10.137, 7.367], [7.279, 8.14, 13.114], [3.011, 9.053, 11.525], [6.736, 7.377, 5.489], [7.746, 8.132, 15.88], [4.384, 8.617, 5.452], [4.37, 9.854, 7.998], [7.278, 0.28, 13.546], [9.541, 3.637, 10.536], [10.36, 4.216, 11.79], [8.979, 3.137, 6.026], [1.329, 7.101, 11.767], [10.008, 3.449, 9.062], [2.725, 3.548, 13.598], [8.867, 5.087, 14.56], [3.948, 2.362, 21.953], [2.174, 6.147, 19.342], [9.191, 0.951, 21.467], [3.95, 0.989, 23.427], [2.2, 3.479, 21.65], [5.231, 9.098, 14.76], [0.449, 2.365, 21.948], [9.214, 2.197, 17.947], [5.65, 0.617, 19.315], [2.195, 2.111, 17.913], [5.696, 0.951, 21.467], [3.945, 6.249, 23.398], [5.529, 1.265, 15.303], [0.346, 4.837, 19.593], [9.054, 9.812, 17.812], [2.203, 8.736, 21.639], [5.721, 5.945, 19.314], [3.93, 2.09, 19.855], [7.448, 3.81, 23.471], [0.455, 2.112, 19.847], [3.944, 3.807, 23.473], [0.451, 7.619, 21.919], [5.696, 4.957, 23.037], [9.196, 3.476, 21.656], [9.328, 7.264, 17.652], [3.954, 9.045, 23.457], [9.201, -0.305, 23.045], [0.339, 8.691, 17.699], [5.696, 3.477, 21.661], [0.45, 3.81, 23.466], [7.451, 7.616, 21.923], [3.877, 3.41, 18.201], [0.447, 6.249, 23.391], [5.694, 6.204, 21.445], [3.769, -0.414, 19.115], [9.261, 6.063, 19.303], [5.705, 8.734, 21.642], [2.2, 6.209, 21.441], [0.594, 0.441, 13.346], [5.771, 9.744, 17.699], [7.445, 0.991, 23.428], [0.452, 9.047, 23.457], [0.45, 0.99, 23.418], [9.173, 0.694, 19.313], [3.952, 7.617, 21.92], [7.445, 6.25, 23.399], [7.297, 3.237, 18.089], [4.099, 7.363, 19.701], [9.573, 4.569, 17.229], [5.612, 2.084, 17.956], [9.192, 6.206, 21.442], [7.455, 9.046, 23.462], [7.566, 4.836, 19.291], [3.963, 4.862, 19.624], [0.344, 7.376, 19.789], [2.2, 4.957, 23.03], [0.49, -0.241, 16.235], [7.445, 2.363, 21.954], [2.17, 7.853, 18.208], [7.455, 8.608, 18.024], [9.198, 4.957, 23.032], [2.74, 7.822, 13.86], [7.499, 7.356, 19.723], [5.703, -0.305, 23.046], [2.204, 0.953, 21.465], [0.546, 3.393, 18.206], [9.2, 8.734, 21.64], [2.203, -0.305, 23.043], [5.559, 9.447, 11.827], [2.202, 0.797, 19.426], [4.132, 8.442, 17.823], [5.794, 7.199, 17.715], [3.632, 3.701, 16.024], [0.968, 7.643, 15.913], [5.574, 4.582, 17.692], [6.938, 3.152, 13.514], [7.17, 4.914, 13.532], [0.487, 1.026, 15.084], [6.465, 7.834, 14.696], [9.276, 3.679, 15.651], [7.421, 2.062, 19.791], [3.945, 0.465, 13.103], [9.561, 7.145, 15.287], [0.867, 3.119, 15.636], [2.539, 1.378, 15.158], [7.203, 1.723, 14.631], [4.173, 0.157, 14.873], [3.624, 6.93, 16.192], [6.126, 5.893, 14.701], [0.602, -0.364, 19.175], [9.925, 7.782, 13.547], [4.765, 5.36, 16.026], [7.396, -0.431, 19.584], [7.495, 3.226, 16.052]]}, "run_times": ["melt and quench of 2 cells with the learned potential PET-MAD, 64 runs (166 atoms): 2,293 to 5,733 s each on 4 vCPUs (AMD EPYC, Intel Xeon).", "r²SCAN relaxation, 127 runs (166 atoms): 90 to 1,188 s each on 16 vCPUs (AMD EPYC, Intel Xeon).", "HSE06 single point, 4 runs (166 atoms): 429 to 590 s each on 16 vCPUs (AMD EPYC)."]}